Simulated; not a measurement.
{"material": "amorphous LaAlO₃", "defect": "Si in place of O", "method": "These results are calculated by density functional theory, in the hybrid HSE06 unless a key names another functional. The film is modelled by 6 periodic cells, with no surface, which were chosen from 8 for a low energy and a wide gap. First the learned potential PET-MAD-S 1.6 quenched them from the melt at about 60 K/ps, with springs to keep hot anions from pairing. r²SCAN then aged each by keeping whichever of over 100 local disturbances lowered it, and r²SCAN+rVV10 relaxed it to zero stress. Plain r²SCAN then relaxed its atoms once more. Each site is a random O atom of a cell. The film only relaxes about the defect, and isn't melted or annealed with it, so an impurity that was there during growth may be bonded otherwise. Our plane-wave PAW DFT code relaxed each charge at fixed volume and spin, first in r²SCAN (500 eV) from distorted starts and from the neighbouring charges' structures, and then in HSE06 (450 eV) from the best of those, at the k-point (¼, ¼, ¼), with Γ too for the band edges. Spin–orbit coupling and zero-point motion are left out. Charged cells have Kumagai and Oba's correction, and vertical levels that of Gake et al., both in our own code, with the film's dielectric constants from perturbation theory in r²SCAN, at Γ in one to three of its cells.", "known_error": "In our tests, mostly on vacancies, H and main-group guests in oxides and nitrides, a site's thermodynamic level in HSE06 moved by 0.05 eV in VASP at the same structures (root mean square), by 0.2 in a cell four times as large, and by 0.2 with 60% more starts, which moved a mean of six sites by 0.1. Most hardly moved, and a few by 1 eV or more. Those starts moved HSE06's vertical levels by 0.4 eV, and formation energies in both HSE06 and r²SCAN by 0.2, apart from two sites in Si₃N₄. Where we compared them, HSE06's gaps of such cells lay from about 1.5 eV under measured ones (SiO₂ and AlN) to about 1 over (Nb₂O₅), so whether a level near an edge is in a real film's gap isn't settled.", "check_against_measurements": "In HSE06, eleven vertical levels in amorphous oxides were 0.9 eV from measured absorption, photoemission and detrapping energies (root mean square), which misses our bar of 0.6, though an absorption also has the attraction that these leave out. The error in a change was 1.2 eV, against 2.1 for predicting none. HSE06's thermodynamic levels in two silicate glasses failed against redox potentials in melts: under 80% of pairs were in order, and changes were worse than predicting none. A melt compensates each charge and these cells don't, and the errors follow the defect's charge, by about 1 eV for each unit.", "definitions": "A level is the Fermi level at which two relaxed charges are equal in energy, whatever barrier lies between them. A vertical level keeps the atoms of its first charge, and has no attraction between electron and hole. Each method's edges are its own highest filled and lowest empty levels of the same cell with nothing added. They can be tail states, and they and the film's own traps can lie on the miscoordinated atoms that a fast quench leaves. U is the level at which a charge gains an electron less that at which it loses one. It is given only at sites where every carrier is on or beside the defect, so its mean needn't be the difference of the mean levels. A carrier counts as spread if under about half of it lies in a sphere of 15 atoms' volume. So small a cell can't hold a shallow, hydrogen-like state. A state with no unpaired electron is spin-restricted. Each method has its own state of each charge, which is the lowest that it found, except that one with a spread carrier has to be 0.7 eV lower to count, and one with a carrier trapped elsewhere 0.5 eV. Charges that weren't tried can be lower, as the film itself can trap further carriers. A bond is any contact within 0.45 Å of the covalent radii's sum that no third atom bridges at over 80°. Formation energies have the Fermi level at the method's own valence edge, and exchange atoms with Si and O₂ molecules. They leave out what the glass itself gained, where undoing the defect shows a gain. An atom's spin or share is that in its Voronoi cell.", "charges_tried": ["+2", "+1", "0", "−1", "−2"], "site": "1 of 6", "place_angstrom": [5.95, 1.5, 3.35], "bonds_of_the_O_that_was_there_in_r2scan": "Al at 1.73, La at 2.23, La at 2.68 Å", "the_host_cells_atoms_by_number_of_bonds_in_r2scan": {"Al": {"4": 18, "5": 3}, "La": {"6": 6, "7": 9, "8": 5, "9": 1}, "O": {"3": 19, "4": 42, "5": 2}}, "structure_before_relaxing_made_from_the_r2scan_host": {"lattice_angstrom": [[11.308, -0.097, 0.206], [-0.097, 11.416, 0.007], [0.204, 0.007, 11.607]], "positions_angstrom": {"Al1": [1.47, 2.74, 6.25], "Al2": [2.61, 8.55, 4.9], "Al3": [5.11, 5.37, 9.05], "Al4": [10.72, 0.56, 5.37], "Al5": [3.9, 3.0, 1.41], "Al6": [9.84, 9.94, 7.42], "Al7": [2.59, 4.5, 3.79], "Al8": [10.85, 7.65, 5.43], "Al9": [9.4, 4.23, 0.49], "Al10": [3.88, 0.74, 11.05], "Al11": [4.68, 2.21, 4.29], "Al12": [1.26, 10.45, 0.66], "Al13": [3.54, 9.13, 10.35], "Al14": [1.08, 6.88, 10.67], "Al15": [7.06, 7.38, 7.76], "Al16": [10.46, 9.15, 10.4], "Al17": [0.74, 9.8, 3.15], "Al18": [0.61, 4.41, 1.35], "Al19": [4.67, 7.02, 3.39], "Al20": [3.34, 0.16, 5.91], "Al21": [7.64, 9.97, 2.11], "La22": [6.93, 4.98, 2.39], "La23": [7.05, 3.17, 10.75], "La24": [7.0, 4.27, 6.32], "La25": [4.63, 10.68, 2.52], "La26": [1.61, 1.46, 2.86], "La27": [2.09, 5.69, 7.29], "La28": [3.55, 5.96, 0.56], "La29": [10.14, 7.19, 1.77], "La30": [7.06, 10.79, 10.01], "La31": [7.03, 7.64, 11.42], "La32": [4.37, 8.85, 7.37], "La33": [9.77, 5.81, 8.59], "La34": [1.37, 3.31, 9.9], "La35": [1.24, 11.2, 8.58], "La36": [10.24, 0.76, 11.65], "La37": [6.98, 11.3, 6.13], "La38": [7.73, 7.98, 4.71], "La39": [4.73, 2.14, 8.08], "La40": [10.33, 4.53, 4.85], "La41": [9.42, 1.89, 8.11], "La42": [8.16, 1.67, 3.16], "O43": [8.83, -0.09, 1.9], "O44": [5.46, 1.11, 10.31], "O45": [1.05, 4.07, 3.05], "O46": [3.28, 5.95, 3.18], "O47": [8.37, 1.33, 10.23], "O48": [6.22, 4.05, 8.69], "O49": [2.42, 3.74, 0.78], "O50": [3.03, 7.37, 6.08], "O51": [0.83, 0.72, 0.96], "O52": [9.27, 3.98, 6.99], "O53": [4.03, 8.61, 3.82], "O54": [9.3, 4.18, 10.26], "O55": [8.14, 8.28, 2.21], "O56": [8.94, 9.78, 10.97], "O57": [5.25, 9.03, 9.96], "O58": [11.01, 3.25, 0.4], "O59": [10.76, 9.21, 8.68], "O60": [0.01, 11.2, 3.86], "O61": [0.2, 9.25, 1.59], "O62": [5.29, 3.91, 0.98], "O63": [2.28, 4.11, 5.46], "O64": [8.03, 6.43, 6.65], "O65": [5.06, 2.96, 5.77], "O66": [0.86, 5.82, 9.3], "O67": [6.89, 10.2, 3.76], "O68": [5.47, 5.98, 10.64], "O69": [3.55, 4.52, 8.88], "O70": [0.3, 2.2, 5.05], "O71": [9.04, 0.99, 5.26], "O72": [10.21, 4.85, 2.09], "O73": [9.87, 6.86, 4.19], "O74": [2.8, 9.53, 8.83], "O75": [7.05, 1.78, 7.45], "O76": [2.47, 1.4, 6.81], "O77": [3.68, 3.2, 3.19], "O78": [5.31, 6.98, 1.72], "O79": [2.21, 10.49, 2.44], "O80": [11.23, 1.38, 9.61], "O81": [0.78, 3.56, 7.61], "O82": [0.45, 10.33, 10.75], "O83": [5.43, 6.63, 7.86], "O84": [3.59, 0.8, 4.32], "O85": [8.13, 3.95, 4.2], "O86": [8.21, 5.77, 0.66], "O87": [6.28, 10.05, 0.96], "O88": [6.06, 6.34, 4.24], "O89": [0.99, 5.96, 0.57], "O90": [4.71, 11.34, 6.86], "O91": [3.79, 1.29, 1.13], "O92": [8.23, 3.04, 1.16], "O93": [2.86, 1.42, 9.79], "O94": [11.26, 6.31, 6.47], "O95": [3.17, 10.48, 11.45], "O96": [10.81, 7.54, 10.97], "O97": [0.94, 8.45, 4.29], "O98": [9.76, 8.92, 5.99], "O99": [7.98, 7.35, 9.24], "O100": [2.65, 7.69, 10.85], "O101": [6.69, 8.86, 6.8], "O102": [10.95, -0.05, 6.99], "O103": [2.56, 10.01, 5.87], "O104": [8.41, 10.8, 7.94], "Si105": [5.95, 1.5, 3.35]}}, "gap_in_hse06_ev": 5.22, "gap_in_r2scan_ev": 4.06, "levels": [{"charges": "+2/+1", "above_valence_edge_in_hse06_ev": 4.12, "below_conduction_edge_in_hse06_ev": 1.1, "above_valence_edge_in_r2scan_ev": 3.23}, {"charges": "+1/0", "above_valence_edge_in_hse06_ev": 3.49, "below_conduction_edge_in_hse06_ev": 1.73, "above_valence_edge_in_r2scan_ev": 2.71}, {"charges": "0/−1", "above_valence_edge_in_hse06_ev": 3.86, "below_conduction_edge_in_hse06_ev": 1.36, "above_valence_edge_in_r2scan_ev": 2.95}, {"charges": "−1/−2", "above_valence_edge_in_hse06_ev": 3.77, "below_conduction_edge_in_hse06_ev": 1.45, "above_valence_edge_in_r2scan_ev": 3.03}, {"charges": "+2/0", "above_valence_edge_in_hse06_ev": 3.8, "below_conduction_edge_in_hse06_ev": 1.42, "above_valence_edge_in_r2scan_ev": 2.97}, {"charges": "0/−2", "above_valence_edge_in_hse06_ev": 3.81, "below_conduction_edge_in_hse06_ev": 1.4, "above_valence_edge_in_r2scan_ev": 2.99}], "vertical_levels": [{"from_charge": "+2", "to_charge": "+1", "above_valence_edge_in_hse06_ev": 5.27, "below_conduction_edge_in_hse06_ev": -0.05, "notes_on_hse06": ["Here it lies within the conduction band."]}, {"from_charge": "+1", "to_charge": "+2", "above_valence_edge_in_hse06_ev": 1.91, "below_conduction_edge_in_hse06_ev": 3.31}, {"from_charge": "+1", "to_charge": "0", "above_valence_edge_in_hse06_ev": 4.48, "below_conduction_edge_in_hse06_ev": 0.74}, {"from_charge": "0", "to_charge": "+1", "above_valence_edge_in_hse06_ev": 2.23, "below_conduction_edge_in_hse06_ev": 2.99}, {"from_charge": "−1", "to_charge": "0", "above_valence_edge_in_hse06_ev": 2.48, "below_conduction_edge_in_hse06_ev": 2.74}, {"from_charge": "−1", "to_charge": "−2", "above_valence_edge_in_hse06_ev": 4.62, "below_conduction_edge_in_hse06_ev": 0.6}, {"from_charge": "−2", "to_charge": "−1", "above_valence_edge_in_hse06_ev": 2.92, "below_conduction_edge_in_hse06_ev": 2.3}], "u_by_charge_in_hse06_ev": {"+1": -0.63, "0": 0.37, "−1": -0.09}, "states_in_hse06": [{"charge": "+2", "unpaired_electrons": 0, "carriers": "on or beside the defect", "lowest_of_the_charges_tried_at_fermi_levels": "below 3.80 eV", "formation_energy_in_r2scan_ev": 2.29, "correction_included_in_hse06_ev": 0.5, "bonds_of_the_added_Si": "O at 1.69, O at 1.70, Al at 2.43, La at 2.84 Å", "new_bonds_between_anions": ["O75–Si105 at 1.69 Å", "O85–Si105 at 1.70 Å"], "other_minima": [{"uncorrected_energy_over_this_in_hse06_ev": 0.37, "unpaired_electrons": 0}, {"uncorrected_energy_over_this_in_hse06_ev": 0.97, "unpaired_electrons": 2, "carriers": "some trapped elsewhere in the film"}], "unpaired_electrons_tried_in_either_method": [0, 2], "starts": {"HSE06": 3, "r²SCAN": 25}, "largest_force_ev_per_angstrom": 0.018, "relaxed_positions_of_atoms_that_moved_over_0.15_angstrom": {"Al1": [2.18, 2.81, 6.17], "Al2": [2.75, 8.46, 4.87], "Al3": [5.2, 5.44, 9.17], "Al4": [11.07, 0.64, 5.47], "Al7": [2.41, 4.51, 3.69], "Al11": [4.67, 2.53, 4.41], "Al19": [4.63, 6.86, 3.26], "Al20": [3.76, 0.11, 5.84], "La22": [6.86, 4.84, 2.33], "La24": [6.37, 4.75, 6.25], "La25": [4.62, 10.44, 2.47], "La26": [1.77, 1.35, 2.87], "La28": [3.59, 5.87, 0.32], "La33": [9.78, 5.9, 8.71], "La36": [10.22, 0.73, 11.46], "La37": [7.18, 11.25, 5.82], "La39": [4.48, 2.04, 8.18], "La40": [10.55, 4.62, 5.19], "La42": [9.36, 1.9, 2.97], "O43": [8.8, 0.07, 1.93], "O45": [0.95, 3.84, 2.97], "O46": [3.22, 5.85, 2.99], "O47": [8.29, 1.38, 10.01], "O48": [5.93, 3.92, 8.56], "O50": [3.21, 7.34, 6.11], "O51": [0.67, 0.69, 1.05], "O52": [9.88, 4.01, 7.24], "O53": [3.99, 8.44, 3.62], "O54": [9.13, 4.29, 10.33], "O55": [8.3, 8.41, 2.23], "O56": [8.99, 9.94, 10.93], "O63": [1.83, 4.5, 5.35], "O65": [4.03, 3.14, 5.92], "O68": [5.91, 5.81, 10.69], "O69": [3.52, 5.15, 9.52], "O70": [0.9, 2.07, 5.14], "O71": [9.46, 1.29, 5.27], "O75": [6.96, 2.3, 6.25], "O76": [2.69, 1.09, 6.8], "O78": [5.39, 6.83, 1.66], "O80": [11.23, 1.52, 9.48], "O81": [2.05, 3.44, 7.79], "O83": [5.58, 6.58, 7.86], "O84": [4.23, 0.8, 4.28], "O85": [8.09, 3.84, 4.33], "O86": [8.26, 5.85, 0.81], "O90": [5.07, 11.37, 6.93], "O94": [11.3, 6.48, 6.63], "O97": [1.01, 8.52, 4.42], "O99": [8.04, 7.56, 9.2], "O101": [6.77, 8.8, 6.66], "O103": [3.05, 9.96, 5.68], "O104": [8.37, 10.93, 7.81], "Si105": [7.09, 2.5, 4.58]}}, {"charge": "+1", "unpaired_electrons": 1, "carriers": "on or beside the defect", "formation_energy_in_r2scan_ev": 5.51, "correction_included_in_hse06_ev": 0.13, "bonds_of_the_added_Si": "O at 1.71, Al at 2.42, La at 2.83, La at 3.60 Å", "new_bonds_between_anions": ["O67–Si105 at 1.71 Å"], "atoms_with_most_spin": [{"atom": "Si105", "spin": 0.59}], "other_minima": [{"uncorrected_energy_over_this_in_hse06_ev": 0.19, "unpaired_electrons": 1, "carriers": "some trapped elsewhere in the film"}], "unpaired_electrons_tried_in_either_method": [1, 3], "starts": {"HSE06": 2, "r²SCAN": 24}, "largest_force_ev_per_angstrom": 0.038, "relaxed_positions_of_atoms_that_moved_over_0.15_angstrom": {"Al4": [10.84, 0.47, 5.46], "Al21": [8.07, 9.99, 1.34], "La22": [7.02, 4.63, 2.49], "La24": [7.08, 4.08, 6.35], "La25": [4.56, 10.18, 2.17], "La31": [6.93, 7.53, 11.37], "La36": [10.32, 0.96, 11.56], "La40": [10.46, 4.6, 5.03], "La42": [9.25, 1.81, 3.14], "O43": [8.95, 0.02, 1.84], "O55": [8.21, 8.52, 2.3], "O56": [8.98, 9.72, 11.26], "O59": [10.65, 9.21, 8.79], "O65": [4.92, 3.1, 5.87], "O67": [6.23, 10.92, 3.71], "O71": [9.16, 0.88, 5.31], "O78": [4.9, 7.59, 1.57], "O85": [8.35, 3.87, 4.26], "O86": [8.12, 5.78, 0.81], "O87": [6.42, 10.04, 0.69], "O88": [6.13, 6.4, 3.87], "Si105": [6.5, 1.15, 3.29]}}, {"charge": "0", "unpaired_electrons": 0, "carriers": "on or beside the defect", "lowest_of_the_charges_tried_at_fermi_levels": "above 3.80 eV and below 3.81 eV", "formation_energy_in_r2scan_ev": 8.22, "bonds_of_the_added_Si": "O at 1.82, Al at 2.29, La at 2.72, La at 3.09 Å", "new_bonds_between_anions": ["O85–Si105 at 1.82 Å"], "other_minima": [{"uncorrected_energy_over_this_in_hse06_ev": 0.51, "unpaired_electrons": 2}], "unpaired_electrons_tried_in_either_method": [0, 2], "starts": {"HSE06": 3, "r²SCAN": 27}, "largest_force_ev_per_angstrom": 0.014, "relaxed_positions_of_atoms_that_moved_over_0.15_angstrom": {"Al1": [2.06, 2.81, 6.22], "Al4": [11.02, 0.63, 5.47], "Al7": [2.37, 4.58, 3.67], "Al11": [4.53, 2.57, 4.52], "Al19": [4.61, 6.93, 3.22], "Al20": [3.59, 0.13, 5.85], "La22": [6.83, 4.87, 2.33], "La24": [7.04, 4.15, 6.47], "La25": [4.62, 10.51, 2.5], "La28": [3.55, 5.87, 0.33], "La33": [9.73, 5.95, 8.68], "La37": [7.15, 11.45, 5.9], "La39": [4.7, 1.94, 8.15], "La40": [10.6, 4.57, 5.16], "La42": [9.24, 1.96, 2.97], "O43": [8.82, 0.04, 2.0], "O45": [0.89, 3.91, 2.96], "O46": [3.19, 5.92, 2.98], "O48": [5.93, 3.97, 8.66], "O53": [3.97, 8.5, 3.65], "O54": [9.14, 4.27, 10.23], "O55": [8.26, 8.42, 2.31], "O62": [5.18, 3.9, 0.88], "O63": [1.8, 4.53, 5.31], "O65": [3.91, 3.16, 6.04], "O66": [0.71, 5.85, 9.28], "O68": [5.75, 5.94, 10.66], "O69": [3.43, 5.02, 9.42], "O70": [0.81, 2.1, 5.12], "O71": [9.4, 1.26, 5.3], "O75": [7.08, 1.94, 7.38], "O76": [2.61, 1.14, 6.88], "O77": [3.48, 3.23, 3.22], "O81": [1.45, 3.52, 7.68], "O84": [3.96, 0.87, 4.29], "O85": [7.95, 3.75, 4.21], "O90": [4.95, 11.33, 6.83], "O94": [11.25, 6.4, 6.61], "O99": [7.98, 7.53, 9.22], "O103": [2.83, 10.0, 5.69], "Si105": [6.75, 2.4, 3.97]}}, {"charge": "−1", "unpaired_electrons": 1, "carriers": "on or beside the defect", "formation_energy_in_r2scan_ev": 11.17, "correction_included_in_hse06_ev": 0.05, "bonds_of_the_added_Si": "Al at 2.33, La at 2.79, La at 3.07, La at 3.27, La at 3.35 Å", "atoms_with_most_spin": [{"atom": "Si105", "spin": 0.61}], "unpaired_electrons_tried_in_either_method": [1], "starts": {"HSE06": 1, "r²SCAN": 18}, "largest_force_ev_per_angstrom": 0.01, "relaxed_positions_of_atoms_that_moved_over_0.15_angstrom": {"Al11": [4.59, 2.34, 4.42], "La22": [6.98, 4.73, 2.49], "La24": [7.06, 4.07, 6.24], "La25": [4.62, 10.52, 2.41], "La37": [7.02, 11.33, 5.93], "La40": [10.48, 4.64, 5.04], "La42": [9.14, 1.91, 3.08], "O63": [2.11, 4.22, 5.41], "O65": [4.76, 3.14, 5.95], "O67": [6.82, 9.99, 3.78], "O75": [7.08, 1.87, 7.23], "O78": [5.15, 7.18, 1.61], "O85": [8.43, 4.06, 4.24], "O88": [6.04, 6.31, 4.07], "Si105": [6.37, 1.59, 3.12]}}, {"charge": "−2", "unpaired_electrons": 0, "lowest_of_the_charges_tried_at_fermi_levels": "above 3.81 eV", "formation_energy_in_r2scan_ev": 14.2, "correction_included_in_hse06_ev": 0.31, "bonds_of_the_added_Si": "Al at 2.26, La at 2.70, La at 3.06, La at 3.18, La at 3.24 Å", "unpaired_electrons_tried_in_either_method": [0], "starts": {"HSE06": 1, "r²SCAN": 9}, "largest_force_ev_per_angstrom": 0.012, "relaxed_positions_of_atoms_that_moved_over_0.15_angstrom": {"Al7": [2.46, 4.57, 3.74], "Al11": [4.54, 2.38, 4.48], "La22": [6.94, 4.71, 2.47], "La24": [7.03, 4.01, 6.19], "La37": [7.0, 11.34, 5.87], "La40": [10.47, 4.63, 5.03], "La42": [9.02, 1.85, 3.12], "O63": [2.07, 4.25, 5.41], "O64": [7.94, 6.27, 6.63], "O65": [4.66, 3.18, 6.02], "O67": [6.84, 9.92, 3.78], "O72": [10.23, 4.89, 1.93], "O75": [7.05, 1.87, 7.24], "O77": [3.52, 3.25, 3.25], "O78": [5.17, 7.11, 1.6], "O84": [3.44, 0.93, 4.39], "O85": [8.43, 4.1, 4.22], "O88": [6.02, 6.29, 4.07], "O92": [8.37, 2.97, 1.04], "Si105": [6.33, 1.7, 3.26]}}]}